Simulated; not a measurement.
{"formula": "Ba2Ag5Ga4", "space_group": "Fmmm", "property": "optical response and colour of a metal", "method": {"name": "r²SCAN", "program": "dft", "known_error": "In our tests on 21 metals, its reflectance near 633 nm missed the measured one by 4 percentage points in the median, but by 19 to 28 in copper, TiN and AuAl₂, and in an earlier test by 38 in VN."}, "notes": ["The spectrum is that of independent particles, without local fields or spin–orbit coupling. The free electrons' damping isn't calculated, but taken as 0.1 eV. The transitions between bands are smeared by 0.1 eV, and their lifetimes, which would smooth peaks and dips, are left out.", "A reflectance is a flat surface's at normal incidence, and the colour is that of its mirror reflection in daylight. They and ε are means over polarisations. The film is free-standing and has that mean ε, and the sunlight is AM1.5G. The sphere is far smaller than the wavelength, and a value for a range is a mean over photon energy. The dip is the lowest clear local minimum from 390 to 750 nm, and its place is only rough.", "r²SCAN puts the filled d bands of Ag too high, so any transitions from them begin too low, in a true metal by some tenths of an eV.", "The lowest plasmon is taken as the first energy at which ε₁ rises through zero with an ε₂ under 2, or under 5 if that zero is sharp. The strongest peak of energy loss can lie far higher. Over 8 eV ε₁ often grazes zero, so the plasmon can be many eV wide, and another zero could have counted. Its energy hasn't been tested against measurement."], "values": {"unscreened_plasma_energy_of_free_electrons_eV": 3.56, "least_unscreened_plasma_energy_over_polarisations_eV": 3.36, "polarisation_of_plasmon_and_onset": "along c", "lowest_plasmon_eV": 9.23, "interband_onset_eV": null, "reflectance_percent": {"450 nm": 55, "550 nm": 58, "633 nm": 63, "650 nm": 64}, "permittivity_at_633_nm": {"ε1": -8.3, "ε2": 16}, "dip_in_reflectance": {"wavelength_nm": 470, "reflectance_percent": 54}, "interband_ε2": {"0.5 eV": 59, "0.75 eV": 44, "1 eV": 40, "1.25 eV": 33, "1.5 eV": 26, "2 eV": 15, "3 eV": 9.7, "5 eV": 4.3}, "plasmonic_quality_−ε1/ε2_at_633_nm": 0.52, "colour_CIELAB": {"L*": 81, "a*": 3, "b*": 3, "C*": 4}, "sunlight_absorbed_by_an_opaque_piece_percent": 37, "daylight_through_a_10_nm_film_percent": 30, "width_of_hyperbolic_range_eV": 0.0, "absorption_of_a_small_sphere_in_water_um2_per_um3": {"400 to 700 nm": 20, "700 to 1350 nm": 4.7}, "mean_interband_ε2_from_800_to_2500_nm": 39}, "structure": {"cell": {"a": 6.032, "b": 10.492, "c": 16.14}, "sites": [["Ba", "8i", 0, 0, 0.3579], ["Ag", "4a", 0, 0, 0], ["Ag", "8e", 0.25, 0.25, 0], ["Ag", "8f", 0.25, 0.25, 0.25], ["Ga", "16m", 0, 0.1567, 0.1271]], "relaxed_in": "r²SCAN", "starting_structure": "a calculated one from the Alexandria database"}, "ground_state": {"method": "r²SCAN", "program": "dft", "energy_above_hull_meV_per_atom": 72, "magnetic_order": "none"}, "notes_on_the_results": {"notes": ["The free electrons' plasma energy is 3.56 eV (3.4 along a, 3.5 along b and 3.8 along c). The plasmon is given for light polarised along c, where the crystal conducts best. With the transitions between bands, the lowest plasmon lies at 9.23 eV, where that polarisation's ε₁ rises through zero and ε₂, with the free electrons' part, is 1.4.", "For light polarised along c, the ε₂ of the transitions between bands is already over 1 at 0.3 eV, the lowest energy that is looked at, so no onset is given. A clear window, in which it stays under 1 just above the plasmon, is looked for only where the plasmon lies under 5 eV.", "At 633 nm, depending on the polarisation, it reflects 61% along a, 61% along b and 67% along c, a contrast of 6 points.", "The absorption of a small sphere of it in water has no strong, clear peak between 0.5 and 5 eV, but rises to 105 μm² per μm³ by 5 eV. The sphere's plasmon needs ε₁ near −3.5 and a small ε₂."]}, "run_times": {"this_property": ["r²SCAN single point with independent-particle optics (11 atoms, 240 k-points, 120-point k-mesh for the optics, 167 bands, k·p interpolation between the k-points): 96 s on 4 vCPUs (AMD EPYC)."]}}